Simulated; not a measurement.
{"formula": "Li4Co3OF11", "space_group": "P1", "property": "electric field gradients and quadrupole couplings", "method": {"name": "r²SCAN+U (U = 2.3 eV on Co)", "program": "dft", "known_error": "In our tests on 74 crystals, none a known magnet or with a U, 83 quadrupole couplings lay typically 10% from the measured ones, but small ones can be far off, and in four salts with nearly degenerate d orbitals Fe's Mössbauer splittings were mostly 1.6 to 3 times too large."}, "notes": ["The gradients are for atoms at rest. Vzz is the tensor's principal value of largest size. A coupling is the size of eQVzz/h, for the isotope's tabulated quadrupole moment Q (Stone, IAEA, INDC(NDS)-0833, 2021). A site's number counts its element's sites in the structure's order.", "The gradients are those of the magnetic state, whose order, uneven filling of the orbitals or slight distortion can give a site a gradient or an asymmetry that the structure's symmetry forbids. Where it makes a site's atoms differ, the largest is given. An NQR line leaves out the hyperfine field of that order, which would split it.", "The remaining notes are on the crystal's structure and ground state.", "In our tests on five chlorides and bromides, the gap in r²SCAN with a U was up to 1.5 eV too narrow. We have tested no fluoride, whose gap may be several eV too narrow.", "r²SCAN+U can choose the wrong magnetic order, or give one to a crystal that really has none."], "caution": "Some of these results are doubtful; see the notes after them.", "structure": {"cell": {"a": 5.585, "b": 5.829, "c": 6.222, "alpha": 99.89, "beta": 100.79, "gamma": 96.98}, "sites": [["Li", "1a", 0, 0, 0], ["Li", "1a", 0.1911, 0.2604, 0.5943], ["Li", "1a", 0.4741, 0.8108, 0.7776], ["Li", "1a", 0.7163, 0.2957, 0.8249], ["Co", "1a", 0.2835, 0.5203, 0.1035], ["Co", "1a", 0.566, 0.0396, 0.3096], ["Co", "1a", 0.8685, 0.6689, 0.4604], ["O", "1a", 0.5608, 0.7133, 0.3127], ["F", "1a", 0.0551, 0.2703, 0.8576], ["F", "1a", 0.1813, 0.6098, 0.5802], ["F", "1a", 0.272, 0.8374, 0.0252], ["F", "1a", 0.3021, 0.2453, 0.2494], ["F", "1a", 0.4574, 0.0644, 0.6012], ["F", "1a", 0.4859, 0.4808, 0.8968], ["F", "1a", 0.6883, 0.0845, 0.0483], ["F", "1a", 0.7433, 0.3468, 0.4766], ["F", "1a", 0.8067, 0.7714, 0.7498], ["F", "1a", 0.9471, 0.9925, 0.422], ["F", "1a", 0.977, 0.5585, 0.1742]], "relaxed_in": "r²SCAN+U (U = 2.3 eV on Co)", "starting_structure": "a calculated one from the Alexandria database"}, "values": {"sites": {"Li1": {"Vzz_1e21_V_per_m2": 0.098, "asymmetry": 0.84, "isotope": "7Li", "quadrupole_coupling_size_MHz": 0.095, "highest_NQR_line_MHz": 0.053}, "Li2": {"Vzz_1e21_V_per_m2": -0.071, "asymmetry": 0.78, "isotope": "7Li", "quadrupole_coupling_size_MHz": 0.069, "highest_NQR_line_MHz": 0.038}, "Li3": {"Vzz_1e21_V_per_m2": -0.074, "asymmetry": 0.82, "isotope": "7Li", "quadrupole_coupling_size_MHz": 0.072, "highest_NQR_line_MHz": 0.04}, "Li4": {"Vzz_1e21_V_per_m2": -0.137, "asymmetry": 0.41, "isotope": "7Li", "quadrupole_coupling_size_MHz": 0.132, "highest_NQR_line_MHz": 0.068}, "Co1": {"Vzz_1e21_V_per_m2": 18.3, "asymmetry": 0.37, "Vzz_axis": "at 29° to its shortest bond (to F)", "isotope": "59Co", "quadrupole_coupling_size_MHz": 186, "highest_NQR_line_MHz": 39.3}, "Co2": {"Vzz_1e21_V_per_m2": 16.8, "asymmetry": 0.59, "Vzz_axis": "at 26° to its shortest bond (to O)", "isotope": "59Co", "quadrupole_coupling_size_MHz": 170, "highest_NQR_line_MHz": 35.1}, "Co3": {"Vzz_1e21_V_per_m2": 15.4, "asymmetry": 0.11, "Vzz_axis": "along its bonds to F and O", "isotope": "59Co", "quadrupole_coupling_size_MHz": 156, "highest_NQR_line_MHz": 33.4}, "O": {"Vzz_1e21_V_per_m2": -5.09, "asymmetry": 0.24, "isotope": "17O", "quadrupole_coupling_size_MHz": 3.15, "highest_NQR_line_MHz": 0.934}, "F1": {"Vzz_1e21_V_per_m2": 5.76, "asymmetry": 0.13}, "F2": {"Vzz_1e21_V_per_m2": 7.52, "asymmetry": 0.51}, "F3": {"Vzz_1e21_V_per_m2": -4.66, "asymmetry": 0.96}, "F4": {"Vzz_1e21_V_per_m2": 9.18, "asymmetry": 0.67}, "F5": {"Vzz_1e21_V_per_m2": 7.31, "asymmetry": 0.22}, "F6": {"Vzz_1e21_V_per_m2": 9.22, "asymmetry": 0.27}, "F7": {"Vzz_1e21_V_per_m2": 7.84, "asymmetry": 0.39}, "F8": {"Vzz_1e21_V_per_m2": 12.0, "asymmetry": 0.3}, "F9": {"Vzz_1e21_V_per_m2": 8.17, "asymmetry": 0.43}, "F10": {"Vzz_1e21_V_per_m2": -7.3, "asymmetry": 0.46}, "F11": {"Vzz_1e21_V_per_m2": 11.4, "asymmetry": 0.33}}}, "ground_state": {"method": "r²SCAN+U", "program": "dft", "energy_above_hull_meV_per_atom": 78, "magnetic_order": "ferrimagnetic", "kind_of_order_is_decided_in_this_method": false}, "notes_on_the_results": {"notes": ["By Löwdin's projections, Co1's d orbitals hold 6.74 electrons, and dxy + dx²−y² − (dxz + dyz)/2 − dz² is +0.74, with z along the axis of Vzz; Co2's d orbitals hold 6.77 electrons, and dxy + dx²−y² − (dxz + dyz)/2 − dz² is +0.66, with z along the axis of Vzz; Co3's d orbitals hold 6.74 electrons, and dxy + dx²−y² − (dxz + dyz)/2 − dz² is +0.71, with z along the axis of Vzz. These counts move charge from anions to cations, so they compare only between sites with like neighbours, and to about 0.03 electron. A positive imbalance makes Vzz more positive, but uneven p orbitals, which aren't counted, often outweigh it.", "Where the asymmetry is near 1, Vzz's sign and axis say little.", "The remaining notes are on the crystal's structure and ground state.", "The magnetic order is undecided, since the lowest states are too close to rank with confidence.", "The electrons with a U may settle in several states, and this is the lowest that a search found in this cell."]}, "run_times": {"this_property": ["r²SCAN+U single point with electric field gradients (19 atoms, 240 k-points, spin-polarised): 2.8 min on 16 vCPUs (Intel Xeon).", "r²SCAN+U single point (19 atoms, 240 k-points, spin-polarised): 3.7 min on 16 vCPUs (Intel Xeon).", "Together these used 1.7 vCPU-hours."]}}